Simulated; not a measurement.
{"formula": "Sc2(SeO3)3", "space_group": "P6_3/m", "property": "dielectric response", "method": {"name": "r²SCAN perturbation theory, at 0 K", "program": "dft", "known_error": "In our tests against measurements, in r²SCAN, electronic permittivities under 5, in transition metals' compounds, were typically 10% off (4 crystals), and static ones under 20 were 4% off (85, mostly measured at room temperature)."}, "notes": ["The indices and the reflectance, at normal incidence, hold well below the gap and above the vibrations, and the polarisability is by Clausius and Mossotti's relation. A single permittivity is a mean over directions, and the single index and the reflectance follow from the mean electronic permittivity. The principal indices are listed lowest first, and the birefringence is their spread.", "Tensors have x along a and y in the plane of a and b, and a Born tensor is that of the atom at its site's listed position, with a row for each direction of the field. An element's sites are numbered in the structure's order.", "The listed frequencies are harmonic, at Γ and transverse, with each degenerate set given once. Stability away from Γ wasn't calculated.", "The remaining notes are on the crystal's structure and ground state.", "The gap in r²SCAN is typically 20 to 30% too narrow, by our tests."], "values": {"static_permittivity": 8.0, "electronic_permittivity": 3.23, "ionic_permittivity": 4.77, "refractive_index": 1.8, "principal_refractive_indices": [1.77, 1.77, 1.85], "birefringence": 0.08, "reflectance_below_the_gap": 0.081, "electronic_polarisability_Å3_per_formula_unit": 22.7, "static_permittivity_tensor": [[7.47, 0, 0], [0, 7.47, 0], [0, 0, 9.07]], "electronic_permittivity_tensor": [[3.13, 0, 0], [0, 3.13, 0], [0, 0, 3.42]], "born_charges_e": [{"site": "Sc", "mean": 4.12, "tensor": [[3.94, -0.57, 0], [0.57, 3.94, 0], [0, 0, 4.48]]}, {"site": "Se", "mean": 2.95, "tensor": [[1.67, -0.14, 0], [-0.67, 3.7, 0], [0, 0, 3.46]]}, {"site": "O1", "mean": -2.05, "tensor": [[-1.57, -1.58, 0], [-0.73, -2.69, 0], [0, 0, -1.89]]}, {"site": "O2", "mean": -1.82, "tensor": [[-2.34, 0.25, 1.12], [-0.29, -0.85, 0.37], [1.54, -0.15, -2.28]]}], "infrared_active_frequencies_cm-1": [168, 180, 218, 232, 306, 315, 359, 415, 417, 673, 828, 881], "permittivity_that_each_adds": [0.15, 0.29, 0.83, 0.41, 0.24, 0.61, 0.21, 0.66, 0.45, 0.52, 0.28, 0.12], "other_optical_frequencies_cm-1": [63, 65, 85, 93, 100, 104, 118, 121, 139, 151, 171, 191, 200, 201, 203, 204, 208, 210, 324, 324, 326, 328, 328, 354, 364, 365, 384, 412, 428, 440, 444, 444, 452, 662, 708, 746, 754, 796, 861, 884, 914, 946], "highest_polar_longitudinal_frequency_cm-1": 945}, "structure": {"cell": {"a": 8.187, "c": 7.671}, "sites": [["Sc", "4f", "1/3", "2/3", 0.0449], ["Se", "6h", 0.3018, 0.0319, 0.25], ["O", "6h", 0.1275, 0.509, 0.25], ["O", "12i", 0.1678, 0.7489, 0.5783]], "relaxed_in": "r²SCAN", "starting_structure": "a measured one from the Crystallography Open Database"}, "ground_state": {"method": "r²SCAN", "program": "dft", "energy_above_hull_meV_per_atom": 0, "magnetic_order": "none"}, "notes_on_the_results": {"notes": ["Of the 4.77 that the ions add to the mean permittivity, 0.83 comes from the vibration at 218 cm⁻¹ (kinetic energy 87% O), 0.66 from that at 415 cm⁻¹ (86% O and 11% Se) and 0.61 from that at 315 cm⁻¹ (70% O and 21% Sc). The lowest vibration that adds 0.1 or more is at 168 cm⁻¹ (69% Se and 26% O), and adds 0.15. The polar vibrations' mean frequency, weighted by what each adds and taken over inverse squares, is 287 cm⁻¹.", "The lowest optical vibration's kinetic energy is 66% O, 19% Se and 15% Sc, and the highest one's 89% O.", "The structure's symmetry forbids piezoelectricity."]}, "run_times": {"this_property": ["r²SCAN DFPT Γ-point phonons, permittivity and Born charges with their ground state (28 atoms, 3×3×3 k-mesh, further k-points of its own for the field's response): 78 s on 16 vCPUs (AMD EPYC)."]}}